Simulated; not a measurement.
{"formula": "CeO2", "space_group": "Fm-3m", "property": "the elastic constants, and the bulk, shear and Young's moduli", "method": {"name": "small strains, starting from the crystal as relaxed in PBEsol", "program": "our DFT code", "run_in": "PBEsol", "as_run": ["Our DFT code strained the relaxed crystal, in PBEsol."], "in_general": "The cell is strained slightly along each independent direction, its atoms are relaxed, and the elastic constants are read from the stresses, in the ground state's own method and magnetic order. The moduli are Hill's means for a dense polycrystal at 0 K. They say how a perfect crystal gives at first, and nothing of when it yields or breaks. Our DFT code, VASP or ABINIT gives the forces and stresses, and our own scripts fit the constants to them. Outside our DFT code they also relax the atoms, and they correct VASP's stress for its cutoff."}, "notes": ["Our DFT code strained the relaxed crystal, in PBEsol."], "values": {"bulk_modulus_in_GPa": 192, "shear_modulus_in_GPa": 80, "Young's_modulus_in_GPa": 211}, "structure": {"cell": {"a": 5.398}, "sites": [["Ce", "4a", 0, 0, 0], ["O", "8c", 0.25, 0.25, 0.25]], "relaxed_in": "PBEsol", "starting_structure": "a measured one from the Crystallography Open Database"}, "notes_on_the_results": {"notes": ["Elastic constants in GPa (atoms relaxed under strains of about 1%): C₁₁ = 358, C₁₂ = 109, C₄₄ = 59.2.", "A polycrystal, by Hill's mean: bulk modulus 192 GPa, shear modulus 80.1 GPa, Young's modulus 211 GPa, Poisson's ratio 0.32."]}, "run_times": {"this_calculation": ["Our DFT code, PBEsol relaxation in a fixed cell for the elastic constants, 2 runs (3 atoms, 432 k-points, 3 steps): 3 to 9 s each on 4 vCPUs (Intel Xeon)."]}}